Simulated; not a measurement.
{"formula": "Ti3V2Sb(PO4)6", "space_group": "R3", "property": "relaxed structure and formation energy", "method": {"name": "r²SCAN+U (U = 1.4 eV on Ti and 1 eV on V)", "program": "dft", "known_error": "On oxides and halides with a U in our tests, it missed measured formation enthalpies by 0.03 eV per atom and volumes by 1% on average. Its competing phases and elements may have used any of our builds. Put on one zero, their energies agreed within 0.13 meV per atom in nine of ten, but about one magnetic run in fifty ended in another state."}, "notes": ["A learned potential took the relaxation's first steps, and DFT finished it. No distortion of lower symmetry was looked for, except any that an order of spins or orbitals brings, so the crystal may be unstable against one.", "The values with spin–orbit coupling rest on a further run, with no atom moved and the spins started along c. All the others leave it out.", "The hull is built from a list of measured and predicted phases of these elements, in the same method. Most of those were relaxed by a learned potential and then loosely by DFT, which in a few left the potential's cell as it was.", "The energies of the metals with a U, and of O₂, F₂ and Cl₂, each have a shift that is fitted to measured formation enthalpies.", "A label such as Ti1 counts that element's sites, in the structure's order.", "The formation energy is relative to Ti's fitted energy, V's fitted energy, rhombohedral Sb, black P (measured enthalpies usually start from red P or else from white P, which lies higher) and O₂'s fitted energy.", "In our tests on oxides, the gap in r²SCAN with a U missed measured ones by 0.5 eV on average, and was about as often too wide as too narrow.", "r²SCAN+U can choose the wrong magnetic order, or give one to a crystal that really has none."], "caution": "Some of these results are doubtful; see the notes after them.", "structure": {"cell": {"a": 8.738, "c": 20.295}, "sites": [["Ti", "3a", 0, 0, 0], ["Ti", "3a", 0, 0, 0.2085], ["Ti", "3a", 0, 0, 0.5115], ["V", "3a", 0, 0, 0.3593], ["V", "3a", 0, 0, 0.8574], ["Sb", "3a", 0, 0, 0.7046], ["P", "9b", -0.0047, 0.3102, 0.6127], ["P", "9b", 0.006, 0.7035, 0.1061], ["O", "9b", -0.0052, 0.1628, 0.2759], ["O", "9b", 0.0175, 0.83, 0.7823], ["O", "9b", 0.0137, 0.818, 0.1648], ["O", "9b", 0.0852, 0.4104, 0.3487], ["O", "9b", 0.1596, 0.4738, 0.227], ["O", "9b", 0.1186, 0.6558, 0.7092], ["O", "9b", 0.1647, 0.484, 0.5967], ["O", "9b", 0.1684, 0.6762, 0.1076]], "relaxed_in": "r²SCAN+U (U = 1.4 eV on Ti and 1 eV on V)", "before_relaxation": {"source": "a calculated one from the Materials Project", "space_group": "R3", "cell": {"a": 8.793, "c": 21.152}, "sites": [["Ti", "3a", 0, 0, 0], ["Ti", "3a", 0, 0, 0.2087], ["Ti", "3a", 0, 0, 0.5004], ["V", "3a", 0, 0, 0.3537], ["V", "3a", 0, 0, 0.8571], ["Sb", "3a", 0, 0, 0.708], ["P", "9b", 0.0004, 0.3047, 0.6031], ["P", "9b", 0.009, 0.7139, 0.1065], ["O", "9b", 0.0053, 0.1741, 0.2731], ["O", "9b", 0.0211, 0.8217, 0.7864], ["O", "9b", 0.0281, 0.8298, 0.1639], ["O", "9b", 0.1107, 0.4439, 0.3333], ["O", "9b", 0.1415, 0.4741, 0.2134], ["O", "9b", 0.1417, 0.6696, 0.7124], ["O", "9b", 0.1674, 0.4894, 0.5966], ["O", "9b", 0.1743, 0.6923, 0.0989]]}}, "values": {"formation_energy_eV_per_atom": -2.602, "energy_above_hull_meV_per_atom": 68, "band_gap_eV": 0.79, "gap_is_direct": true, "least_direct_gap_eV": 0.79, "density_g_per_cm3": 3.48, "volume_Å3_per_atom": 12.43, "magnetic_order": "ferrimagnetic", "kind_of_order_is_decided_in_this_method": false, "net_moment_μB_per_formula_unit": 5.0, "formation_energy_with_spin_orbit_eV_per_atom": -2.6, "band_gap_with_spin_orbit_eV": 0.78, "dimensions_of_bonding": 3, "is_polar": true, "nearest_neighbours_Å": {"P–O": 1.5, "Ti–O": 1.88, "V–O": 2.13, "Sb–O": 2.22}, "neighbours": {"Ti1": "6 O (3 at 2.02 and 3 at 2.09 Å) [TiO₆ octahedron, angles 79 to 103°]", "Ti2": "6 O (3 at 1.88 and 3 at 1.99 Å) [TiO₆ octahedron, angles 78 to 99°]", "Ti3": "6 O (3 at 1.89 and 3 at 2.06 Å) [TiO₆ octahedron, angles 77 to 98°]", "V1": "6 O at 2.23 Å", "V2": "6 O (3 at 2.13 and 3 at 2.19 Å) [VO₆ octahedron, angles 77 to 103°]", "Sb": "6 O (3 at 2.22 and 3 at 2.25 Å)", "P1 and P2": "4 O at 1.50 to 1.55 Å", "O1, O7 and O8": "1 P at 1.53 to 1.55 Å, 1 Ti at 1.99 to 2.09 Å and 1 V at 2.13 to 2.23 Å", "O2": "1 P at 1.55 Å, 1 V at 2.19 Å and 1 Sb at 2.22 Å", "O3, O5 and O6": "1 P at 1.51 to 1.55 Å and 1 Ti at 1.88 to 2.02 Å (P–O–Ti 146 to 166°)", "O4": "1 P at 1.50 Å and 1 Sb at 2.25 Å (P–O–Sb 122°)"}, "shortest_distances_of_other_pairs_Å": {"Ti–V": 2.89, "V–Sb": 3.1, "Ti–Sb": 3.92}, "lowest_mixture_of_other_formulas": [{"formula": "Ti2O(PO4)2", "space_group": "C2/m", "share_of_atoms": 0.361, "formation_energy_eV_per_atom": -2.893, "structure_is_by_analogy": true}, {"formula": "VPO4", "space_group": "Cmcm", "share_of_atoms": 0.333, "formation_energy_eV_per_atom": -2.574, "structure_is_from": "the Materials Project"}, {"formula": "TiP2O7", "space_group": "P2_1/c", "share_of_atoms": 0.278, "formation_energy_eV_per_atom": -2.761, "structure_is_by_analogy": true}, {"formula": "Sb", "share_of_atoms": 0.028}], "energy_above_that_mixture_meV_per_atom": 68}, "notes_on_the_results": {"notes": ["The crystal's relaxation moved far from the starting structure.", "Through its 6 O, each Ti shares a face with 1 V, and corners with 6 P. Through its 6 O, V1 shares faces with 2 Ti, and corners with 6 P. Through its 6 O, V2 shares faces with 1 Ti and 1 Sb, and corners with 6 P. Through its 6 O, Sb shares a face with 1 V, and corners with 6 P. Through its 4 O, each P shares corners with 3 Ti, 2 V and 1 Sb.", "No other structure of this formula was found to lie lower.", "The magnetic order is undecided, since the lowest states are too close to rank with confidence.", "Occupations of the d shells' natural orbitals, out of 1 for each spin, with U = 1.4 eV on Ti and 1 eV on V: Ti1, majority 0.96, 0.20 × 2, 0.10 × 2 and minority 0.19 × 2, 0.09 × 2, 0.07; Ti2, majority 0.27 × 2, 0.18 × 2, 0.14 and minority 0.27 × 2, 0.17 × 2, 0.16; Ti3, majority 0.26 × 2, 0.19 × 2, 0.17 and minority 0.26 × 2, 0.17 × 2, 0.16; V1, majority 0.99 × 2, 0.95, 0.12 × 2 and minority 0.10 × 2, 0.03, 0.02 × 2. Other sites are left out.", "The electrons with a U may settle in several states, and this is the lowest that a search found in this cell.", "The band gap is direct, at the zone-boundary point k = (0, 0.5, 1). Both edges of the gap belong to the majority spin. Here k is in the reciprocal axes of the conventional cell."]}, "run_times": {"relaxation_and_ground_state": ["The learned potential PET-OMat, first guess at the structure, which DFT may not use (36 atoms): 11 s on 4 vCPUs (AMD EPYC).", "r²SCAN+U single point, 23 runs (spin-polarised): from 20 s (36 atoms, 50 k-points, light settings) to 1.9 min (72 atoms, 32 k-points, light settings) on 16 vCPUs (AMD EPYC), summing to 23 min.", "r²SCAN+U single point, 2 runs (36 atoms, 16 k-points, spin-polarised, light settings): 20 to 22 s each on 4 vCPUs (AMD EPYC).", "r²SCAN+U search for the lowest filling of the orbitals, 2 runs (36 atoms, 9 k-points, spin-polarised, light settings): 32 s to 8.7 min each on 4 vCPUs (AMD EPYC).", "r²SCAN+U relaxation, 3 runs (spin-polarised): from 47 s (36 atoms, 50 k-points, 8 steps) to 2.6 min (36 atoms, 98 k-points, 12 steps) on 16 vCPUs (AMD EPYC), summing to 5.2 min.", "r²SCAN+U single point (36 atoms, 50 k-points, light settings): 92 s on 16 vCPUs (AMD EPYC).", "r²SCAN+U single point with band energies, 3 runs (36 atoms, spin-polarised): from 21 s (3×3×3 k-mesh, bands at 10 k-points) to 89 s (98 k-points, bands at 71 k-points) on 16 vCPUs (AMD EPYC), summing to 2.6 min.", "r²SCAN+U+SOC single point with band energies (36 atoms, 3×3×3 k-mesh, bands at 10 k-points): 45 s on 16 vCPUs (AMD EPYC).", "Together these used 9.4 vCPU-hours."]}}